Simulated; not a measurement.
{"formula": "Ba2SmInSe5", "space_group": "Cmc2_1", "property": "the gap in a hybrid whose exact exchange follows the crystal's screening at every distance", "method": {"name": "a range-separated dielectric-dependent hybrid, starting from the crystal as relaxed in r²SCAN+rVV10", "program": "dft", "run_in": "DD-RSH-CAM", "in_general": "DD-RSH-CAM (Chen et al., 2018, Phys. Rev. Materials 2, 073803) has full exact exchange at short range, and at long range a share 1/ε∞, by r²SCAN. Elements beyond Ni bring spin–orbit coupling, except beside some lanthanides. Zero-point motion is omitted. On 37 semiconductors without O or Cu, at measured cells, its mean error was 0.16 eV, and plain HSE06's 0.22. Many oxides' gaps are 0.5 to 1 eV too wide. The DFT code gives the permittivity, the screening and the levels. Our own scripts fit the range, and find the band edges, taking levels between the k-mesh's points from a like hybrid of shorter range.", "caveats": ["Our PAW files hold the 4f electrons of Sm in the core, as those of a trivalent ion, so its 4f moments and levels are left out unless a method treats that shell by name."]}, "notes": ["The 4f electrons of Sm are held in the core, so this is the gap between the other bands, and any 4f level inside it is missed. The hybrid's stated error wasn't measured on such crystals.", "The DFT code can't include spin–orbit coupling with that core."], "values": {"band_gap_by_DD-RSH-CAM_in_eV": 2.41, "excess_of_the_least_direct_gap_over_the_band_gap_by_DD-RSH-CAM_in_eV": 0, "electronic_permittivity_by_r²SCAN": 6.2, "inverse_range_of_the_screening_in_Å⁻¹": 1.2}, "structure": {"cell": {"a": 4.302, "b": 18.905, "c": 13.325}, "sites": [["Ba", "4a", 0, 0.1164, 0], ["Ba", "4a", 0, 0.1312, 0.3675], ["Sm", "4a", 0, 0.211, 0.6646], ["In", "4a", 0, 0.4486, 0.2449], ["Se", "4a", 0, 0.0481, 0.6322], ["Se", "4a", 0, 0.2909, 0.021], ["Se", "4a", 0, 0.3143, 0.3158], ["Se", "4a", 0, 0.3588, 0.6813], ["Se", "4a", 0, 0.4948, 0.9166]], "relaxed_in": "r²SCAN+rVV10", "starting_structure": "a measured one from the Crystallography Open Database"}, "notes_on_the_results": {"notes": ["The DFT code calculated the crystal as relaxed in r²SCAN+rVV10, with no atom moved, and made its orbitals self-consistent in the dielectric-dependent hybrid DD-RSH-CAM. Here its share of exact exchange falls from 100% at short range to 16.1% at long range, and the rest is PBE's. The share is half way down when two electrons are 0.40 Å apart.", "The share at long range is the inverse of the electronic permittivity, which by perturbation theory in r²SCAN is 6.20, the mean of the principal values 5.99, 6.12 and 6.49.", "The inverse range, μ = 1.20 Å⁻¹, is fitted to the screening, as calculated at 1228 wavevectors in the random-phase approximation on r²SCAN's bands.", "Band gap in DD-RSH-CAM, without spin–orbit coupling: 2.41 eV, direct, at Γ."]}, "run_times": {"this_calculation": ["r²SCAN DFPT permittivity and Born charges with their ground state (18 atoms, 40 k-points, 80-point k-mesh for the field's response in a reduced basis): 11 min on 16 vCPUs (Intel Xeon).", "RPA@r²SCAN dielectric matrix at one q-point with its ground state (18 atoms, 3 k-points, 2,260 empty bands, 100 eV screening cutoff): 3.4 min on 16 vCPUs (AMD EPYC).", "DD-RSH-CAM single point (18 atoms, 20 k-points): 2.3 min on 32 vCPUs (AMD EPYC).", "DD-RSH-CAM's screened stand-in single point with band energies (18 atoms, 20 k-points, bands at 2 k-points): 2.6 min on 32 vCPUs (AMD EPYC).", "Together these used 6.4 vCPU-hours."]}}